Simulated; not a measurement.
{"formula": "Sr2GeO4", "space_group": "I4/mmm", "property": "effective masses", "method": {"name": "r²SCAN without spin–orbit coupling or phonons, as the bare bands' conductivity masses, averaged over each edge's carriers at 300 K", "program": "The DFT code and BoltzTraP2 26.3.1", "known_error": "In our tests against HSE06 with spin–orbit coupling, r²SCAN's mean masses were 8% off for the electrons of 12 semiconductors and 13% off for the holes of nine, which were mostly too light."}, "notes": ["A carrier's mass is the harmonic mean over directions.", "The distance to the next band is the least at one k-point, among the states within 0.1 eV of the edge.", "Coordinates of k are in the reciprocal axes of the conventional cell.", "The remaining notes are on the crystal's structure and ground state.", "The gap in r²SCAN is typically 20 to 30% too narrow, by our tests."], "structure": {"cell": {"a": 3.835, "c": 12.348}, "sites": [["Sr", "4e", 0, 0, 0.3557], ["Ge", "2a", 0, 0, 0], ["O", "4c", 0, 0.5, 0], ["O", "4e", 0, 0, 0.1536]], "relaxed_in": "r²SCAN", "starting_structure": "a calculated one from the Open Quantum Materials Database"}, "values": {"electron_mass_mₑ": 0.43, "electron_masses_by_direction_mₑ": {"in the ab plane": 0.39, "along c": 0.51}, "electron_density_of_states_mass_mₑ": 0.42, "effective_density_of_conduction_states_at_300_K_per_cm3": 6.8e+18, "conduction_bottom_at": "Γ", "distance_to_the_next_conduction_band_eV": 2.12, "hole_mass_mₑ": 1.8, "hole_masses_by_direction_mₑ": {"in the ab plane": 2.8, "along c": 1.0}, "hole_density_of_states_mass_mₑ": 3.5, "effective_density_of_valence_states_at_300_K_per_cm3": 1.6e+20, "valence_top_at": "zone-boundary point k = (0.5, 0.5, 0)", "distance_to_the_next_valence_band_eV": 0.02}, "ground_state": {"method": "r²SCAN", "program": "dft", "energy_above_hull_meV_per_atom": 75, "magnetic_order": "none"}, "notes_on_the_results": {"notes": ["The remaining notes are on the crystal's structure and ground state.", "The crystal lies 75 meV per atom above another structure of this formula, one from the Materials Project in space group Pna2_1."]}, "run_times": {"this_property": ["r²SCAN single point with band energies, 6 runs (7 atoms, 100 k-points): from 7 s (bands at 65 k-points) to 16 s (bands at 320 k-points) on 4 vCPUs (AMD EPYC), summing to 69 s.", "BoltzTraP2, band interpolation and Boltzmann transport (7 atoms, 4 bands, 555 irreducible k-points): 36 s on 4 vCPUs (AMD EPYC).", "Together these used 7.0 vCPU-minutes."]}}